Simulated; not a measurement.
{"formula": "SnS", "space_group": "Cmcm", "property": "relaxed structure and formation energy", "method": {"name": "r²SCAN+rVV10", "program": "our DFT code", "known_error": "On layered crystals in our tests, it missed measured formation enthalpies by 0.08 eV per atom and volumes by 1.9% on average. Its competing phases and elements may have used one too. Put on one zero, their energies agreed within 0.13 meV per atom in nine of ten, but about one magnetic run in fifty ended in another state."}, "notes": ["A learned potential took the relaxation's first steps, and DFT finished it. No distortion of lower symmetry was looked for, except any that an order of spins or orbitals brings, so the crystal may be unstable against one.", "The values with spin–orbit coupling rest on a further run, with no atom moved. All the others leave it out. In our tests on six compounds, our DFT code and VASP differed by 0.01 eV per atom on average in the coupling's effect on the formation energy.", "The hull is built from a list of measured and predicted phases of these elements, in the same method. Most of those were relaxed by a learned potential and then loosely by DFT, which in a few left the potential's cell as it was.", "The formation energy is relative to grey Sn and orthorhombic S₈.", "A real form can lie above another if it is made at high pressure or temperature. DFT can also misrank two forms, as r²SCAN puts rutile above anatase, and hcp Co above bcc."], "caution": "Some of these results are doubtful; see the notes after them.", "structure": {"cell": {"a": 4.062, "b": 11.565, "c": 4.063}, "sites": [["Sn", "4c", 0, 0.1251, 0.25], ["S", "4c", 0, 0.3476, 0.25]], "relaxed_in": "r²SCAN+rVV10", "before_relaxation": {"source": "a measured one from the Crystallography Open Database", "space_group": "Cmcm", "cell": {"a": 4.148, "b": 11.48, "c": 4.177}, "sites": [["Sn", "4c", 0, 0.12, 0.25], ["S", "4c", 0, 0.349, 0.25]]}}, "values": {"formation_energy_eV_per_atom": -0.499, "energy_above_hull_meV_per_atom": 23, "cohesive_energy_eV_per_atom": 3.77, "band_gap_eV": 0.3, "gap_is_direct": false, "least_direct_gap_eV": 0.91, "density_g_per_cm3": 5.25, "volume_Å3_per_atom": 23.86, "magnetic_order": "none", "formation_energy_with_spin_orbit_eV_per_atom": -0.488, "band_gap_with_spin_orbit_eV": 0.28, "least_direct_gap_with_spin_orbit_eV": 0.87, "dimensions_of_bonding": 2, "is_polar": false, "nearest_neighbours_Å": {"Sn–S": 2.57}, "neighbours": {"Sn": "5 S (1 at 2.57 and 4 at 2.89 Å)", "S": "5 Sn (1 at 2.57 and 4 at 2.89 Å)"}, "shortest_distances_of_other_pairs_Å": {"Sn–Sn": 3.53}, "lowest_mixture_of_other_formulas": [{"formula": "Sn2S3", "space_group": "Pnma", "share_of_atoms": 0.833, "formation_energy_eV_per_atom": -0.523, "structure_is_from": "the Materials Project"}, {"formula": "Sn", "share_of_atoms": 0.167}], "energy_above_that_mixture_meV_per_atom": -64}, "measured": ["Measured at 905 K: a = 4.148 Å, b = 11.480 Å and c = 4.177 Å (Zeitschrift für Kristallographie 156, 143, 1981; COD 9008295). That crystal was hot, and may have another form when cold. The relaxed one has no thermal expansion. The relaxed volume is 4.0% smaller. In the measured cell, the relaxed fractional coordinates put every atom within 0.06 Å of its measured place.", "Measured on SnS (orthorhombic (GeS-type, Pnma)): band gap 1.16 eV (single crystal, 20 K, x-polarised optical absorption).", "Measured on SnS (phase not stated): band gap 1.1 eV (indirect, bulk).", "Measured on SnS (orthorhombic distorted rocksalt): band gap 1.1 eV.", "Measured on SnS (Pnma): cohesive energy 682 kJ/mol (heats of formation).", "Measured on SnS (Pnma): cohesive energy 682 kJ/mol, or 3.53 eV per atom (heats of formation).", "Measured on SnS (orthorhombic, Pnma): density 5.08 g/cm³.", "Measured on SnS (Pnma): density 5.08 g/cm³ (288 to 298 K).", "Measured on SnS (herzenbergite, Pnma): density 5.2 g/cm³ (from X-ray cell).", "Measured on SnS (Pnma): formation enthalpy -100 kJ/mol (298 K).", "Measured on SnS (orthorhombic, Pnma): smallest direct gap 1.3 eV (bulk).", "Measured on SnS (Pnma): smallest direct gap 1.23 eV (20 K, photoreflectance).", "Measured on SnS (Pnma): volume 24.31 Å³/atom (diffraction).", "Measured on SnS (Pnma): volume 24.54 Å³/atom (diffraction)."], "notes_on_the_results": {"notes": ["With a gap as narrow as this crystal's, r²SCAN+rVV10 can put the wrong valley lowest, as it does in Ge.", "Through its 5 S, Sn shares edges with 8 Sn, and corners with 4 Sn (Sn–S–Sn 167°).", "The strongest bonds, judged by their lengths, form layers, and the shortest contact between those is Sn–Sn at 3.53 Å.", "The crystal lies 23 meV per atom above another structure of this formula, a measured one (COD 8104281) in space group Pnma. That structure has a formation energy of −0.522 eV per atom and 24.6 Å³ per atom, and is listed with 8 atoms in its primitive cell. On its own mesh of k-points, that structure's gap is 1.1 eV in r²SCAN+rVV10.", "The relaxed crystal is itself among the listed phases, one from the Materials Project, and the Materials Project or the COD lists a sample in its space group.", "No moments survive from a start with parallel spins.", "The band gap is indirect, from a point near k = (0.42, 1, 0) to the zone-boundary point k = (0, 1, 0). The least direct gap lies at a point near k = (0, 1, 0.32). Here k is in the reciprocal axes of the conventional cell.", "In r²SCAN+rVV10, a gap as narrow as this crystal's is often half the real one, or less."]}, "run_times": {"relaxation_and_ground_state": ["The learned potential PET-MAD, first guess at the structure, which DFT may not use (4 atoms): 15 s on 4 vCPUs (AMD EPYC).", "Our DFT code, r²SCAN+rVV10 single point, 4 runs (4 atoms): from 3 s (144 k-points, light settings) to 9 s (144 k-points, spin-polarised, light settings) on 4 vCPUs, summing to 20 s.", "Our DFT code, r²SCAN+rVV10 relaxation, 2 runs (4 atoms): 6 s (200 k-points, 7 steps) and 15 s (400 k-points, 6 steps) on 4 vCPUs (Intel Xeon 6975P-C).", "Our DFT code, r²SCAN+rVV10 single point with band energies, 4 runs (4 atoms, 240 k-points): from 4 s (bands at 7 k-points) to 14 s (bands at 239 k-points) on 4 vCPUs (Intel Xeon), summing to 32 s.", "Our DFT code, r²SCAN+rVV10+SOC single point with band energies (4 atoms, 144 k-points, bands at 12 k-points): 8 s on 4 vCPUs (Intel Xeon Platinum 8488C).", "Together these used 6.4 vCPU-minutes."]}}